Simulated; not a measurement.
{"formula": "FeCuZn6", "space_group": "P4/mmm", "property": "altermagnetism and spin splitting", "method": {"name": "r²SCAN", "program": "dft", "known_error": "Its classing of a given order agreed with a second analysis for all 137 antiferromagnets in our tests, so it is as sure as the calculated order and structure."}, "notes": ["The remaining notes are on the crystal's structure and ground state.", "r²SCAN puts the magnetic metals Cr, Fe and Co too low in energy beside many of their compounds, so one that has been made can seem unstable, most of all where that element is among its competing phases.", "r²SCAN can give a metal moments that are too large, or that the real one lacks, and can choose the wrong order."], "values": {"is_altermagnet": false, "largest_spin_moment_within_a_sphere_μB": 2.56}, "structure": {"cell": {"a": 3.752, "c": 7.461}, "sites": [["Fe", "1a", 0, 0, 0], ["Cu", "1b", 0, 0, 0.5], ["Zn", "1c", 0.5, 0.5, 0], ["Zn", "1d", 0.5, 0.5, 0.5], ["Zn", "4i", 0, 0.5, 0.2506]], "relaxed_in": "r²SCAN", "starting_structure": "a calculated one from the Alexandria database"}, "ground_state": {"method": "r²SCAN", "program": "dft", "energy_above_hull_meV_per_atom": 32, "magnetic_order": "antiferromagnetic"}, "notes_on_the_results": {"notes": ["In the calculated order, spins are parallel out to 5.31 Å, and opposed in all of the Fe–Fe pairs at 7.46 Å and in none at 7.50 Å. The real crystal's pattern can be another.", "It isn't an altermagnet, since a translation takes one spin's atoms to the other's, which makes the two spins' bands the same at every k-point. None of the orders that were searched is one."]}}